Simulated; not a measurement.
{"series": "Ions by the loss of X from SiClIX, in the gas", "what_changes": "the ligand X", "about": "These values are gathered from the members' own records, and the series may have further members that aren't given here. A pair of members is compared in the methods that have both. The methods disagree on it if two put it in opposite orders, each by more than any stated margin, and it's otherwise too close to tell if one is within that margin. Signs are counted likewise. A percentage is null where the mean size is within the margin. Agreement between methods doesn't show that they're right.", "quantities": [{"quantity": "the threshold at 0 K of dissociative attachment, with the electron on what is lost, in eV", "methods_and_checks": ["A threshold is the least energy that an electron has to bring for the parts at rest, with no barrier or resonance calculated, and a negative one means that the step gives out energy. Single points in PySCF, in a triple-zeta basis with diffuse functions (quadruple zeta for CCSD(T)), on ωB97X-D3(BJ) structures, with a shared spin–orbit shift and, unless the value is vertical, zero-point energy. A member may never have been made. Each ion has the lowest form that any start reached. Other isomers weren't searched for, and may lie lower. Thresholds of attachment aren't checked against measurements."], "members": [{"member": "e⁻ + SiHClI → SiClI + H⁻ (X = H)", "ωB97M-V": 1.17, "PBE0-D3(BJ)": 1.53, "r²SCAN-D4": 1.57, "B2GP-PLYP-D3(BJ)": 1.53, "CCSD(T)": 1.33}, {"member": "e⁻ + SiFClI → SiClI + F⁻ (X = F)", "ωB97M-V": 1.22, "PBE0-D3(BJ)": 1.45, "r²SCAN-D4": 1.62, "B2GP-PLYP-D3(BJ)": 1.33, "CCSD(T)": 1.33}, {"member": "e⁻ + SiClBrI → SiClI + Br⁻ (X = Br)", "ωB97M-V": -1.19, "PBE0-D3(BJ)": -0.86, "r²SCAN-D4": -0.8, "B2GP-PLYP-D3(BJ)": -0.98, "CCSD(T)": -1.12}], "agreement": {"margin": 0.05, "all methods": {"on_each_member's_sign": {"agree": 3, "disagree": 0}, "on_each_pair's_order": {"agree": 2, "disagree": 0, "too_close_to_tell": 1}}, "PBE0-D3(BJ) against ωB97M-V": {"on_each_member's_sign": {"agree": 3, "disagree": 0}, "on_each_pair's_order": {"agree": 2, "disagree": 0, "too_close_to_tell": 1}, "mean_difference": 0.307, "mean_absolute_difference_as_percent_of_the_mean_size": 25.7, "mean_absolute_difference_in_changes_between_members_as_percent_of_their_mean_size": 5.4}, "r²SCAN-D4 against ωB97M-V": {"on_each_member's_sign": {"agree": 3, "disagree": 0}, "on_each_pair's_order": {"agree": 2, "disagree": 0, "too_close_to_tell": 1}, "mean_difference": 0.397, "mean_absolute_difference_as_percent_of_the_mean_size": 33.2, "mean_absolute_difference_in_changes_between_members_as_percent_of_their_mean_size": 0.4}, "B2GP-PLYP-D3(BJ) against ωB97M-V": {"on_each_member's_sign": {"agree": 3, "disagree": 0}, "on_each_pair's_order": {"agree": 2, "disagree": 0, "too_close_to_tell": 1}, "mean_difference": 0.227, "mean_absolute_difference_as_percent_of_the_mean_size": 19.0, "mean_absolute_difference_in_changes_between_members_as_percent_of_their_mean_size": 10.4}, "CCSD(T) against ωB97M-V": {"on_each_member's_sign": {"agree": 3, "disagree": 0}, "on_each_pair's_order": {"agree": 2, "disagree": 0, "too_close_to_tell": 1}, "mean_difference": 0.113, "mean_absolute_difference_as_percent_of_the_mean_size": 9.5, "mean_absolute_difference_in_changes_between_members_as_percent_of_their_mean_size": 3.7}}}, {"quantity": "the threshold at 0 K of dissociative ionisation, in eV", "methods_and_checks": ["A threshold is the least energy that an electron has to bring for the parts at rest, with no barrier or resonance calculated, and a negative one means that the step gives out energy. Single points in PySCF, in a triple-zeta basis with diffuse functions (quadruple zeta for CCSD(T)), on ωB97X-D3(BJ) structures, with a shared spin–orbit shift and, unless the value is vertical, zero-point energy. A member may never have been made. Each ion has the lowest form that any start reached. Other isomers weren't searched for, and may lie lower. The check that follows covers only the members that are marked as within it. On 16 measured thresholds of dissociative ionisation (of halomethanes, three hydrides and three carbonyls), ωB97M-V is off by a mean of 0.25 eV (2.1%), which passes the limit of 3% that was set beforehand, as do its trends."], "members": [{"member": "e⁻ + SiHClI → SiClI⁺ + H + 2 e⁻ (X = H)", "ωB97M-V": 11.05, "PBE0-D3(BJ)": 11.07, "r²SCAN-D4": 11.09, "B2GP-PLYP-D3(BJ)": 11.02, "CCSD(T)": 11.13}, {"member": "e⁻ + SiFClI → SiClI⁺ + F + 2 e⁻ (X = F)", "ωB97M-V": 13.67, "PBE0-D3(BJ)": 13.63, "r²SCAN-D4": 13.75, "B2GP-PLYP-D3(BJ)": 13.67, "CCSD(T)": 13.76}, {"member": "e⁻ + SiClBrI → SiClI⁺ + Br + 2 e⁻ (X = Br)", "ωB97M-V": 11.17, "PBE0-D3(BJ)": 11.36, "r²SCAN-D4": 11.37, "B2GP-PLYP-D3(BJ)": 11.23, "CCSD(T)": 11.23}], "agreement": {"margin": 0.05, "all methods": {"on_each_member's_sign": {"agree": 3, "disagree": 0}, "on_each_pair's_order": {"agree": 3, "disagree": 0}}, "PBE0-D3(BJ) against ωB97M-V": {"on_each_member's_sign": {"agree": 3, "disagree": 0}, "on_each_pair's_order": {"agree": 3, "disagree": 0}, "mean_difference": 0.0567, "mean_absolute_difference_as_percent_of_the_mean_size": 0.7, "mean_absolute_difference_in_changes_between_members_as_percent_of_their_mean_size": 8.8}, "r²SCAN-D4 against ωB97M-V": {"on_each_member's_sign": {"agree": 3, "disagree": 0}, "on_each_pair's_order": {"agree": 3, "disagree": 0}, "mean_difference": 0.107, "mean_absolute_difference_as_percent_of_the_mean_size": 0.9, "mean_absolute_difference_in_changes_between_members_as_percent_of_their_mean_size": 6.1}, "B2GP-PLYP-D3(BJ) against ωB97M-V": {"on_each_member's_sign": {"agree": 3, "disagree": 0}, "on_each_pair's_order": {"agree": 3, "disagree": 0}, "mean_difference": 0.01, "mean_absolute_difference_as_percent_of_the_mean_size": 0.3, "mean_absolute_difference_in_changes_between_members_as_percent_of_their_mean_size": 3.4}, "CCSD(T) against ωB97M-V": {"on_each_member's_sign": {"agree": 3, "disagree": 0}, "on_each_pair's_order": {"agree": 3, "disagree": 0}, "mean_difference": 0.0767, "mean_absolute_difference_as_percent_of_the_mean_size": 0.6, "mean_absolute_difference_in_changes_between_members_as_percent_of_their_mean_size": 1.1}}}, {"quantity": "the threshold at 0 K of dissociative attachment, with the electron on what remains, in eV", "methods_and_checks": ["A threshold is the least energy that an electron has to bring for the parts at rest, with no barrier or resonance calculated, and a negative one means that the step gives out energy. Single points in PySCF, in a triple-zeta basis with diffuse functions (quadruple zeta for CCSD(T)), on ωB97X-D3(BJ) structures, with a shared spin–orbit shift and, unless the value is vertical, zero-point energy. A member may never have been made. Each ion has the lowest form that any start reached. Other isomers weren't searched for, and may lie lower. Thresholds of attachment aren't checked against measurements."], "members": [{"member": "e⁻ + SiHClI → SiClI⁻ + H (X = H)", "ωB97M-V": 0.5, "PBE0-D3(BJ)": 0.5, "r²SCAN-D4": 0.59, "B2GP-PLYP-D3(BJ)": 0.55, "CCSD(T)": 0.54}, {"member": "e⁻ + SiFClI → SiClI⁻ + F (X = F)", "ωB97M-V": 3.12, "PBE0-D3(BJ)": 3.06, "r²SCAN-D4": 3.25, "B2GP-PLYP-D3(BJ)": 3.2, "CCSD(T)": 3.16}, {"member": "e⁻ + SiClBrI → SiClI⁻ + Br (X = Br)", "ωB97M-V": 0.61, "PBE0-D3(BJ)": 0.79, "r²SCAN-D4": 0.87, "B2GP-PLYP-D3(BJ)": 0.76, "CCSD(T)": 0.63}], "agreement": {"margin": 0.05, "all methods": {"on_each_member's_sign": {"agree": 3, "disagree": 0}, "on_each_pair's_order": {"agree": 3, "disagree": 0}}, "PBE0-D3(BJ) against ωB97M-V": {"on_each_member's_sign": {"agree": 3, "disagree": 0}, "on_each_pair's_order": {"agree": 3, "disagree": 0}, "mean_difference": 0.04, "mean_absolute_difference_as_percent_of_the_mean_size": 5.7, "mean_absolute_difference_in_changes_between_members_as_percent_of_their_mean_size": 9.2}, "r²SCAN-D4 against ωB97M-V": {"on_each_member's_sign": {"agree": 3, "disagree": 0}, "on_each_pair's_order": {"agree": 3, "disagree": 0}, "mean_difference": 0.16, "mean_absolute_difference_as_percent_of_the_mean_size": 11.3, "mean_absolute_difference_in_changes_between_members_as_percent_of_their_mean_size": 6.5}, "B2GP-PLYP-D3(BJ) against ωB97M-V": {"on_each_member's_sign": {"agree": 3, "disagree": 0}, "on_each_pair's_order": {"agree": 3, "disagree": 0}, "mean_difference": 0.0933, "mean_absolute_difference_as_percent_of_the_mean_size": 6.6, "mean_absolute_difference_in_changes_between_members_as_percent_of_their_mean_size": 3.8}, "CCSD(T) against ωB97M-V": {"on_each_member's_sign": {"agree": 3, "disagree": 0}, "on_each_pair's_order": {"agree": 3, "disagree": 0}, "mean_difference": 0.0333, "mean_absolute_difference_as_percent_of_the_mean_size": 2.4, "mean_absolute_difference_in_changes_between_members_as_percent_of_their_mean_size": 0.8}}}]}